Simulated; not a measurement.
{"formula": "In2CrF6", "space_group": "P-1", "property": "relaxed structure and formation energy", "method": {"name": "r²SCAN+U (U = 1 eV on Cr)", "program": "dft", "known_error": "On oxides and halides with a U in our tests, it missed measured formation enthalpies by 0.03 eV per atom and volumes by 1% on average. Its competing phases and elements may have used any of our builds. Put on one zero, their energies agreed within 0.13 meV per atom in nine of ten, but about one magnetic run in fifty ended in another state."}, "notes": ["A learned potential took the relaxation's first steps, and DFT finished it. No distortion of lower symmetry was looked for, except any that an order of spins or orbitals brings, so the crystal may be unstable against one.", "The hull is built from a list of measured and predicted phases of these elements, in the same method. Most of those were relaxed by a learned potential and then loosely by DFT, which in a few left the potential's cell as it was.", "The energies of the metals with a U, and of O₂, F₂ and Cl₂, each have a shift that is fitted to measured formation enthalpies.", "In our tests on fluorides of Cr and Co, the method favoured the metal's higher valence by about 0.2 eV per metal atom, which bears on the energy above the hull.", "A label such as F1 counts that element's sites, in the structure's order.", "The formation energy is relative to tetragonal In, Cr's fitted energy and F₂'s fitted energy.", "Our list of phases has no other structure of this formula, so none was compared.", "Its gap is called direct or indirect in the zone of the magnetic cell, which is twice as large as the crystal's primitive cell and folds its bands.", "In our tests on five chlorides and bromides, the gap in r²SCAN with a U was up to 1.5 eV too narrow. We have tested no fluoride, whose gap may be several eV too narrow.", "r²SCAN+U can choose the wrong magnetic order, or give one to a crystal that really has none."], "caution": "Some of these results are doubtful; see the notes after them.", "structure": {"cell": {"a": 5.016, "b": 5.027, "c": 5.645, "alpha": 74.39, "beta": 66.84, "gamma": 85.98}, "sites": [["In", "2i", 0.3915, 0.4189, 0.3446], ["Cr", "1a", 0, 0, 0], ["F", "2i", 0.042, 0.7626, 0.338], ["F", "2i", 0.2482, 0.3769, 0.0551], ["F", "2i", 0.3924, 0.9431, 0.7628]], "relaxed_in": "r²SCAN+U (U = 1 eV on Cr)", "before_relaxation": {"source": "a calculated one from the Alexandria database", "space_group": "P-1", "cell": {"a": 5.079, "b": 5.125, "c": 5.713, "alpha": 75.31, "beta": 67.9, "gamma": 87.15}, "sites": [["In", "2i", 0.3892, 0.416, 0.3448], ["Cr", "1a", 0, 0, 0], ["F", "2i", 0.0415, 0.7552, 0.337], ["F", "2i", 0.2525, 0.367, 0.0498], ["F", "2i", 0.3854, 0.9366, 0.7597]]}}, "values": {"formation_energy_eV_per_atom": -2.577, "energy_above_hull_meV_per_atom": 32, "band_gap_eV": 1.66, "gap_is_direct": false, "least_direct_gap_eV": 1.71, "density_g_per_cm3": 5.22, "volume_Å3_per_atom": 13.99, "magnetic_order": "antiferromagnetic", "kind_of_order_is_decided_in_this_method": true, "net_moment_μB_per_formula_unit": 0.0, "dimensions_of_bonding": 3, "is_polar": false, "nearest_neighbours_Å": {"Cr–F": 1.95, "In–F": 2.09}, "neighbours": {"In": "6 F (5 at 2.09 to 2.38 and 1 at 2.87 Å) and 1 In at 2.71 Å [1 more F at 3.28 Å]", "Cr": "6 F (2 at 1.95, 2 at 2.04 and 2 at 2.49 Å) [CrF₆ octahedron, uneven bonds, angles 83 to 97°]", "F1": "1 Cr at 2.04 Å and 2 In at 2.26 and 2.38 Å", "F2": "2 In at 2.09 and 2.28 Å and 1 Cr at 2.49 Å", "F3": "1 Cr at 1.95 Å and 2 In at 2.16 and 2.87 Å"}, "shortest_distances_of_other_pairs_Å": {"In–Cr": 3.56}, "lowest_mixture_of_other_formulas": [{"formula": "InF2", "space_group": "C2/c", "share_of_atoms": 0.5, "formation_energy_eV_per_atom": -2.512, "structure_is_from": "Alexandria"}, {"formula": "CrF3", "space_group": "R-3c", "share_of_atoms": 0.444, "formation_energy_eV_per_atom": -3.044, "structure_is_from": "the Materials Project"}, {"formula": "In", "share_of_atoms": 0.056}], "energy_above_that_mixture_meV_per_atom": 32}, "notes_on_the_results": {"notes": ["Through its 6 F, In shares edges with 3 In and 1 Cr, and corners with 4 Cr. Through its 6 F, Cr shares edges with 2 In, and corners with 8 In.", "Occupations of the d shells' natural orbitals, out of 1 for each spin, with U = 1 eV on Cr: Cr, majority 0.99 × 2, 0.98, 0.95, 0.17 and minority 0.13, 0.06, 0.05, 0.04, 0.03.", "The electrons with a U may settle in several states, and this is the lowest that a search found in this cell."]}, "run_times": {"relaxation_and_ground_state": ["The learned potential PET-OMat, first guess at the structure, which DFT may not use (9 atoms): 12 s on 4 vCPUs (AMD EPYC).", "r²SCAN+U single point, 9 runs (spin-polarised): from 13 s (9 atoms, 80 k-points, light settings) to 19 s (9 atoms, 96 k-points, light settings) on 4 vCPUs (AMD EPYC), summing to 2.3 min.", "r²SCAN+U single point, 10 runs (spin-polarised): from 5 s (18 atoms, 48 k-points, light settings) to 31 s (9 atoms, 336 k-points) on 16 vCPUs, summing to 2.1 min.", "r²SCAN+U search for the lowest filling of the orbitals, 2 runs (spin-polarised, light settings): 10 s (9 atoms, 3×3×3 k-mesh) and 11 s (18 atoms, 12 k-points) on 4 vCPUs (AMD EPYC).", "r²SCAN+U relaxation (9 atoms, 80 k-points, spin-polarised, 8 steps): 15 s on 16 vCPUs (AMD EPYC).", "r²SCAN+U single point with band energies, 2 runs (18 atoms, 168 k-points, spin-polarised): 22 s (bands at 37 k-points) and 32 s (bands at 155 k-points) on 16 vCPUs (AMD EPYC).", "Together these used 63 vCPU-minutes."]}}